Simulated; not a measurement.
{"formula": "Mg6Sn2N", "space_group": "Fm-3m", "property": "electric field gradients and quadrupole couplings", "method": {"name": "r²SCAN", "program": "dft", "known_error": "In our tests on 74 crystals, 83 quadrupole couplings of various elements lay typically 10% from the measured ones, and within 25% four times in five, though small ones can be far off."}, "notes": ["The gradients are for atoms at rest. Vzz is the tensor's principal value of largest size. A coupling is the size of eQVzz/h, for the isotope's tabulated quadrupole moment Q (Stone, IAEA, INDC(NDS)-0833, 2021).", "Spin–orbit coupling is left out, which can move the gradients at and beside Sn. In our tests it moved some heavy elements' by next to nothing, and Bi's in Bi₂Se₃ by over half."], "values": {"sites": {"Mg": {"Vzz_1e21_V_per_m2": -1.93, "asymmetry": 0.0, "Vzz_axis": "along ⟨100⟩ (towards a neighbouring N)", "isotope": "25Mg", "quadrupole_coupling_size_MHz": 9.29, "highest_NQR_line_MHz": 2.79}, "Sn": {"Vzz_1e21_V_per_m2": 0.0}, "N": {"Vzz_1e21_V_per_m2": 0.0}}}, "structure": {"cell": {"a": 8.819}, "sites": [["Mg", "24e", 0.2429, 0, 0], ["Sn", "8c", 0.25, 0.25, 0.25], ["N", "4a", 0, 0, 0]], "relaxed_in": "r²SCAN", "starting_structure": "a calculated one from the Alexandria database"}, "ground_state": {"method": "r²SCAN", "program": "dft", "energy_above_hull_meV_per_atom": 53, "magnetic_order": "none"}, "notes_on_the_results": {"notes": ["Among the atoms of Mg, Vzz lies along 3 different directions."]}, "run_times": {"this_property": ["r²SCAN single point with electric field gradients, 2 runs (9 atoms): 8 s (10×10×10 k-mesh) and 13 s (13×13×13 k-mesh) on 4 vCPUs (AMD EPYC)."]}}